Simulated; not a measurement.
{"step": "SiH3CH3* → CH3* + SiH3*", "covered_by": "F*, 16 in the cell, or 10.1 a nm²", "face": "MnP-type RhSi(011)", "about": "Part of a network of reactions for the thermal atomic layer deposition of RhSi on itself. The slab was cut from the crystal at rev-vdW-DF2's lattice (a = 5.570, b = 3.107, c = 6.393 Å), and is 7.0 Å thick, with its lowest 50% of atoms held and Si outermost. In rev-vdW-DF2 it had the lowest surface energy of 38 endings of 9 low-index faces that aren't polar, each in its smallest cell, at chemical potentials midway between those of the film's equilibria with its two neighbouring solids. In rev-vdW-DF2's tests of this slab with Cl, CO and an adatom, a finer k-mesh than the energies' moved an energy of adsorption by up to 0.02 eV (1.2%), and more held layers by 0.05 eV (3.8%), where the percentages are of those energies' mean size. The film is taken to be this form of the crystal, though it may grow in another, or be amorphous.", "method": "Plane-wave PAW DFT in our DFT code. rev-vdW-DF2 made the structures and vibrations, from starts that learned potentials proposed, and r²SCAN+rVV10, optB88-vdW and RPBE are single points on those structures. optB88-vdW is close kin to rev-vdW-DF2, so their agreement shows little. RPBE has no dispersion, so it binds large fragments too weakly, to the slab and to each other. A star marks what is adsorbed. Energies are electronic, with no zero-point energy unless they say so. PET-MAD ran with D3 dispersion. The slab is Rh48Si48, with its lowest 48 atoms held, in a cell of 1.58 nm² by 25 Å, with a dipole correction. Its k-mesh is 2×2 shifted for structures and 2×2 shifted for energies, which are extrapolated from a Gaussian smearing of 0.2 eV. Each energy had a search for lower electronic states. rev-vdW-DF2's also tested for a magnet, and the other methods have spin only where it found one. In a bond or a structure the slab's atoms are marked (s) and the layer's (l), and z is from the slab's highest atom under the layer alone. Atoms count as bonded within 1.22 times the sum of their covalent radii plus 0.1 Å, and hollows of different stacking aren't told apart. Wavenumbers are with the slab held still, so by the reduced mass the stretch of a bond to one of its atoms is too low, by up to about half where that atom is much the lighter. The layer is held still too, so the stretch of a heavy atom's bond to one of its light atoms can be several times too low. The layer's copies are spectators, and whatever the equation names is added to them. Every structure has that same count, which stay whole on the slab but are arranged anew, and its energy is taken against the layer alone, as its own search arranged it, which needn't be the lowest way. What is added can squeeze the spectators into the rest of a small cell, which can cost more than on a wide face at this coverage. Only a metal atom that is added, bare or in a complex, may bond to spectators, and not if one of its ligands is their like. Any other bond to one counts as another species, and so as another step. Whether such a layer would form, or last at a process's temperature, isn't tested here. Each reactant and product is at its lowest found, in a cell of its own with the whole layer. But SiH3CH3* was sought by landing the free molecule, so a lower form may lie behind a barrier. A path may pass through such a form, and the values still count from the given one.", "the_layer_alone_in_rev-vdW-DF2": {"copies_by_their_bonds": {"F to 1 Si": 13, "F to 1 Rh and 1 Si": 3}, "it_rebuilds_the_face": "It moves atoms of the slab by up to about 1.8 Å."}, "search": "The learned potential PET-MAD began 18 scans and 40 guesses with the bonds half made, tried tops in 112 further arrangements of the spectators, and refined the lowest. DFT tried 1 of its lowest paths, and a lower one may exist. Moves between sites, of the spectators too, are taken to be faster than the step.", "known_errors": ["Against 15 barriers of small molecules on Ru, Rh, Ir and NiAl, derived from measurements (three are those of functionals that match molecular beams, one of them RPBE), the mean absolute error was 0.41 eV (46% of the mean size) in rev-vdW-DF2, 0.50 (55%) in r²SCAN+rVV10, 0.35 (39%) in optB88-vdW and 0.16 (18%) in RPBE. On average rev-vdW-DF2 put the 7 from the gas 0.56 eV (77%) too low, the 5 splittings on the surface 0.29 eV (31%) too low and the 3 recombinations 0.28 eV (22%) too high. In rev-vdW-DF2, 29 differences between them of over 0.2 eV (0.87 on average) were 58% off, and 86% had the right sign. So rev-vdW-DF2 missed our pass mark (0.2 eV and 25%, with differences under 50% off and 85% right in sign). RPBE met it. Trends between faces are barely tested. No measured case had a halogen, a precursor or a large ligand, or was on Mo or a silicide.", "That check is of clean faces. Among spectators only two values were checked, water's binding among O on Ru and CO's barrier to burning among O on Rh (with 0.44 of a layer, against the measured 0.5), and the mean absolute error was 0.18 eV (20% of the mean size) in rev-vdW-DF2, 0.33 (37%) in r²SCAN+rVV10, 0.18 (21%) in optB88-vdW and 0.27 (30%) in RPBE. These are too few for a pass.", "A lower arrangement may exist. A fragment that is no step's reactant has seldom had such a start.", "Of 161 random states and tops on covered faces, a search twice as long from another seed found one lower by over 0.1 eV for 29 (18%), by 1.12 eV at most, and only a higher one for 25. It found one for 1 of the 2 that had none.", "In 14 random cases with no spin in the narrower cells, VASP's r²SCAN+rVV10 gave the saddles' heights over their two ends within 0.008 eV of this program's on average (1.0% of their mean size), and 0.04 eV at worst."], "outcome": "The top is a saddle that was converged on DFT's forces, with a negative curvature along its mode. DFT relaxations from its two sides gave the structures before and after it. Those could stop at 0.05 eV/Å, so either may be a shelf and no true minimum.", "top_above_the_reactants_eV": {"covered": {"optB88-vdW": 1.79, "RPBE": 1.97}}, "top_above_the_free_molecule_eV": {"covered": {"r²SCAN+rVV10": 0.95, "optB88-vdW": 1.0, "RPBE": 2.09, "signs": "agree"}}, "top_above_the_products_eV": {"covered": {"rev-vdW-DF2": 2.57, "r²SCAN+rVV10": 2.83, "optB88-vdW": 2.6, "RPBE": 2.48, "range": "0.35 eV, 13% of their mean size (0.26 eV without RPBE)"}}, "reaction_energy_eV": {"covered": {"rev-vdW-DF2": -0.85, "r²SCAN+rVV10": -1.1, "optB88-vdW": -0.81, "RPBE": -0.51, "range": "0.59 eV, 72% of their mean size (0.29 eV without RPBE)", "signs": "agree"}}, "rates": {"about": "By transition-state theory, at kT/h over the highest in free energy of the top and the two sides, with no tunnelling, diffusion or count of equivalent paths. Where two fragments meet, a constant is per site, and is to be multiplied by both coverages. The adsorbate's atoms vibrate harmonically on a rigid slab, with imaginary modes and those under 50 cm⁻¹ raised to that, which understates the entropy of what is loosely bound. They leave out the layer's own vibrations and the entropy of its arrangements.", "°C": [200, 300, 400], "forward": {"rev-vdW-DF2_zero_point_change_to_the_top_eV": -0.06, "rev-vdW-DF2_prefactor_over_the_top_at_300_°C_per_s": "3.3e+11", "log10_rate_constant_per_s": {"rev-vdW-DF2": [-6.3, -3.2, -1.0], "r²SCAN+rVV10": [-6.3, -3.2, -1.0], "optB88-vdW": [-7.0, -3.7, -1.5], "RPBE": [-8.8, -5.3, -2.8], "range": [2.5, 2.1, 1.8], "range_without_RPBE": [0.7, 0.5, 0.5]}}, "backward": {"rev-vdW-DF2_zero_point_change_to_the_top_eV": -0.05, "rev-vdW-DF2_prefactor_over_the_top_at_300_°C_per_s": "1.5e+12", "log10_rate_constant_per_s": {"rev-vdW-DF2": [-14.7, -10.0, -6.7], "r²SCAN+rVV10": [-17.4, -12.3, -8.6], "optB88-vdW": [-15.1, -10.3, -6.9], "RPBE": [-13.8, -9.2, -6.0], "range": [3.6, 3.1, 2.6], "range_without_RPBE": [2.7, 2.3, 1.9]}}, "from_the_gas": {"about": "Of an ideal gas that is trapped at every collision, and then either leaves or takes this step, on 15 sites a nm². It assumes a free way to where the path begins, which may be a ready hole in the layer, so the real chance may be orders of magnitude lower.", "collisions_per_site_and_s_at_10_Pa": [12000.0, 11000.0, 10000.0], "log10_chance_per_collision_if_the_way_in_is_free": {"rev-vdW-DF2": [-15.4, -13.4, -12.0], "r²SCAN+rVV10": [-14.6, -12.7, -11.4], "optB88-vdW": [-15.1, -13.2, -11.8], "RPBE": [-26.7, -22.8, -20.0], "range": [12.1, 10.1, 8.6], "range_without_RPBE": [0.8, 0.7, 0.6]}}}, "in_rev-vdW-DF2": {"apart": {"SiH3CH3*": "H to 1 Rh", "CH3*": "C to 1 Si", "SiH3*": "Si to 2 Rh; H to 1 Rh"}, "along_the_path": {"before": {"eV_against_the_top_on_the_structures_mesh": -1.55, "parting_C1–Si5_Å": 1.86, "bonded": "H to 1 Rh"}, "top": {"eV_against_the_top_on_the_structures_mesh": 0.0, "parting_C1–Si5_Å": 2.62, "bonded": "C to 1 Si; Si to 1 Rh and 1 Si; H to 2 Rh"}, "after": {"eV_against_the_top_on_the_structures_mesh": -1.05, "parting_C1–Si5_Å": 3.79, "bonded": "C to 1 Si; Si to 2 Rh; H to 1 Rh"}}, "at_the_top": {"bonds_to_the_slab_Å": {"C1–Si(s)": [1.93], "Si5–Rh(s)": [2.3], "Si5–Si(s)": [2.64], "H7–Rh(s)": [1.76, 1.93]}, "own_bonds_Å": {"C1–H2": 1.11, "C1–H3": 1.11, "C1–H4": 1.09, "Si5–H6": 1.48, "Si5–H8": 1.49}, "bader_charge_e": -0.08, "bader_charges_e": {"C1": -0.74, "H2": 0.03, "H3": 0.08, "H4": 0.07, "Si5": 1.86, "H6": -0.6, "H7": -0.17, "H8": -0.6}, "work_function_eV": {"the_layer_alone": 6.78, "with_it": 6.12}, "wavenumbers_cm-1": "44 137 158 189 261 328 459 483 496 555 604 663 721 764 948 1195 1236 1372 1395 2166 2239 2892 2938 3086", "to_the_nearest_spectators_Å": ["H4–F(l) 2.29", "C1–F(l) 2.63", "H7–F(l) 2.94"], "structure_Å": "C1 0.00 0.00 1.41; H2 0.53 0.64 2.14; H3 -1.07 0.21 1.62; H4 0.20 -1.06 1.61; Si5 2.47 0.53 0.70; H6 2.65 -0.83 1.24; H7 3.93 0.36 -0.64; H8 2.75 1.51 1.79; Si(s) 0.10 0.51 -0.46; Rh(s) 2.41 1.18 -1.51; Rh(s) 4.92 -0.15 -2.00; F(l) -1.04 -2.68 0.58; F(l) -0.38 2.11 -0.11; F(l) 6.68 0.93 0.22"}}, "notes": ["SiH3CH3* is bound differently on the clean face (Si to 1 Rh; H to 1 Rh), so the two faces' values are of unlike states.", "In RPBE the reactant lies above the free molecule at this structure, so barriers and rates from that state mean little there."], "doubts": ["Some of these results are doubtful; see the notes after them."], "notes_on_the_results": {"doubts": ["CH3*, with the layer, moves an atom of the slab by about 1.89 Å, so it doesn't simply lie on the face as that was cut.", "In rev-vdW-DF2 2 of 5 starts of CH3* didn't stay as they were. The lowest of those moved an atom of the surface by 2.5 Å, 0.19 eV above the given state.", "SiH3*, with the layer, moves an atom of the slab by about 2.34 Å, so it doesn't simply lie on the face as that was cut.", "On a rigid slab the saddle has no imaginary mode, so its lowest one is left out of the rates.", "The top, with the layer, moves an atom of the slab by about 1.72 Å, so it doesn't simply lie on the face as that was cut."]}, "run_times": ["a search for a fragment's layers with the learned potential PET-MAD (128 atoms): 7,575 s on 16 vCPUs (AMD EPYC).", "anneals by molecular dynamics, and relaxations with a learned potential, and not DFT (112 atoms): 118 s on one shared H100.", "relaxations with a learned potential, and not DFT (112 atoms): 3 s on one shared H100.", "rev-vdW-DF2 relaxation of a slab in our DFT code, 5 runs (112 atoms): 119 to 319 s each on 16 vCPUs (AMD EPYC, Intel Xeon).", "rev-vdW-DF2 single point on a slab in our DFT code, with a search for lower electronic states, 6 runs (112 to 120 atoms): 35 to 1,056 s each on 16 vCPUs (AMD EPYC, Intel Xeon).", "a search for a fragment's poses with the learned potential PET-MAD (104 atoms): 218 s on 16 vCPUs (AMD EPYC).", "a search for a step's saddles with the learned potential PET-MAD, 2 runs (104 to 120 atoms): 3,541 to 3,685 s each on 16 vCPUs (AMD EPYC, Intel Xeon).", "a search for a fragment's poses among spectators with the learned potential PET-MAD (120 atoms): 1,351 s on 16 vCPUs (Intel Xeon).", "rev-vdW-DF2 search for a saddle and its ends in our DFT code, with the learned potential PET-MAD choosing the steps (120 atoms): 2,606 s on 16 vCPUs (Intel Xeon).", "r²SCAN+rVV10 single point on a slab in our DFT code, with a search for lower electronic states, 3 runs (112 to 120 atoms): 165 to 576 s each on 16 vCPUs (AMD EPYC, Intel Xeon).", "optB88-vdW single point on a slab in our DFT code, with a search for lower electronic states, 3 runs (112 to 120 atoms): 71 to 143 s each on 16 vCPUs (Intel Xeon).", "RPBE single point on a slab in our DFT code, with a search for lower electronic states, 3 runs (112 to 120 atoms): 32 to 151 s each on 16 vCPUs (AMD EPYC, Intel Xeon).", "rev-vdW-DF2 force constants of an adsorbate by finite differences in our DFT code, 2 runs (120 atoms): 507 to 1,376 s each on 16 vCPUs (AMD EPYC, Intel Xeon)."]}